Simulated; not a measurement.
{"formula": "Hf5N4", "space_group": "I4/m", "property": "band gap", "method": {"name": "HSE06, without phonons or spin–orbit coupling", "program": "dft", "known_error": "In our tests HSE06 closed several narrow gaps, of up to 0.3 eV, and an optical one of 0.75 eV. A zero can also be false where the real crystal has a lower symmetry."}, "notes": ["The calculation keeps the crystal's symmetry, so it could miss a gap that needs orbitals or charges to order, or atoms to pair."], "values": {"band_gap_eV": 0.0}, "structure": {"cell": {"a": 7.107, "c": 4.579}, "sites": [["Hf", "2a", 0, 0, 0], ["Hf", "8h", 0.1955, 0.3958, 0], ["N", "8h", 0.0991, 0.6968, 0]], "relaxed_in": "r²SCAN", "starting_structure": "a calculated one from the Alexandria database"}, "ground_state": {"method": "r²SCAN", "program": "dft", "energy_above_hull_meV_per_atom": 43, "band_gap_eV": 0.0, "band_gap_with_spin_orbit_eV": 0.0, "magnetic_order": "none"}, "run_times": {"this_property": ["HSE06 single point with band energies (9 atoms, 192 k-points, bands at 8 k-points): 3.5 min on 16 vCPUs (AMD EPYC)."]}}